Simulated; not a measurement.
{"formula": "Na4SeS", "space_group": "P4/mmm", "property": "refractive index and optical absorption", "method": {"name": "r²SCAN by independent particles, moved to HSE06's gap, without excitons, local fields, phonons or spin–orbit coupling", "program": "dft", "known_error": "In our tests on 54 crystals with direct gaps over 1.2 eV, it missed the refractive index measured below the gap by 3% on average, while Abbe numbers were about a quarter too high, and absorption near the edge was often only half the measured."}, "notes": ["The onsets share the error of HSE06's gap. In our tests on 150 semiconductors to which it gave 1 to 4 eV, HSE06 missed the measured gap by 0.3 eV on average, and was up to about 1 eV too narrow in ionic ones.", "The remaining notes are on the crystal's structure and ground state.", "The gap in r²SCAN is typically 20 to 30% too narrow, by our tests."], "caution": "Some of these results are doubtful; see the notes after them.", "structure": {"cell": {"a": 4.698, "c": 6.656}, "sites": [["Na", "4i", 0, 0.5, 0.257], ["Se", "1a", 0, 0, 0], ["S", "1d", 0.5, 0.5, 0.5]], "relaxed_in": "r²SCAN", "starting_structure": "a calculated one from the Materials Project"}, "values": {"refractive_index_at_long_wavelengths": 1.86, "electronic_permittivity": 3.47, "refractive_index_at_589_nm": 1.95, "birefringence_at_long_wavelengths": 0.002, "birefringence_at_589_nm": 0.003, "abbe_number": 13, "onset_of_direct_absorption_at_1_per_μm_eV": 3.22, "onset_above_band_gap_eV": 0.02, "onset_of_direct_absorption_at_10_per_μm_eV": 4.03, "direct_absorption_at_589_nm_per_μm": 0, "efficiency_of_an_ideal_solar_cell_0.5_μm_thick_by_direct_absorption_percent": 2.7}, "ground_state": {"method": "r²SCAN", "program": "dft", "energy_above_hull_meV_per_atom": 4, "magnetic_order": "none"}, "notes_on_the_results": {"notes": ["Every transition is moved up by 0.38 eV, which makes the least direct gap 3.20 eV, as in HSE06. That is also its band gap.", "The transition across r²SCAN's least direct gap, at Γ, is allowed: its Kane energy 2|p|²/m is 4.43 eV, as a mean over polarisations (6.6 across c and 0.00 along c). That is summed over the 2 transitions within about 0.03 eV of the lowest. Another strong transition lies only 0.04 eV higher, and isn't counted.", "The polarisations' onsets lie close together: their spread, from where one reaches 1 per μm to where all do, is 0.04 eV.", "Up to 10 eV, the mean ε₂, smoothed by 0.1 eV, has peaks of 5.3 at 5.8 eV, 5.4 at 7.6 eV and 6.2 at 8.3 eV.", "Sunlight (AM1.5G) offers 1.1 mA/cm² above the band gap of 3.20 eV, of which a film 500 nm thick on a mirror, with no reflection at its front, absorbs 1.0. With only the radiative loss of a perfect absorber with that gap, a film's efficiency would be 2.7%.", "Spin–orbit coupling, which is left out, narrows the band gap by 0.09 eV, and may move the onsets by as much."]}, "run_times": {"this_property": ["HSE06 single point (6 atoms, 64 k-points): 7 s on 16 vCPUs (AMD EPYC).", "r²SCAN single point with independent-particle optics (6 atoms, 108 k-points, 57 bands, k·p interpolation between the k-points): 35 s on 4 vCPUs (Intel Xeon).", "r²SCAN single point with independent-particle optics (6 atoms, 108 k-points, 1 k-point for the optics, 13 empty bands): 8 s on 4 vCPUs (Intel Xeon).", "Together these used 4.7 vCPU-minutes."]}}